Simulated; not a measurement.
{"formula": "CaPtN", "space_group": "P4_2/mmc", "property": "optical response and colour of a metal", "method": {"name": "r²SCAN", "program": "dft", "known_error": "In our tests on 21 metals, its reflectance near 633 nm missed the measured one by 4 percentage points in the median, but by 19 to 28 in copper, TiN and AuAl₂, and in an earlier test by 38 in VN."}, "notes": ["The spectrum is that of independent particles, without local fields or spin–orbit coupling. The free electrons' damping isn't calculated, but taken as 0.1 eV. The transitions between bands are smeared by 0.1 eV, and their lifetimes, which would smooth peaks and dips, are left out.", "The lowest plasmon is taken as the first energy at which ε₁ rises through zero with an ε₂ under 2, or under 5 if that zero is sharp. The strongest peak of energy loss can lie far higher. Over 8 eV ε₁ often grazes zero, so the plasmon can be many eV wide, and another zero could have counted. Its energy hasn't been tested against measurement."], "values": {"unscreened_plasma_energy_of_free_electrons_eV": 4.96, "least_unscreened_plasma_energy_over_polarisations_eV": 0.95, "polarisation_of_plasmon_and_onset": "across c", "lowest_plasmon_eV": 12.77, "interband_onset_eV": null, "reflectance_percent": {"450 nm": 30, "550 nm": 36, "633 nm": 53, "650 nm": 56}, "permittivity_at_633_nm": {"ε1": -0.4, "ε2": 4.0}, "interband_ε2": {"0.5 eV": 33, "0.75 eV": 20, "1 eV": 8.6, "1.25 eV": 4.5, "1.5 eV": 3.3, "2 eV": 3.7, "3 eV": 5.1, "5 eV": 3.3}, "plasmonic_quality_−ε1/ε2_at_633_nm": 0.1, "colour_CIELAB": {"L*": 69, "a*": 10, "b*": 11, "C*": 15}, "sunlight_absorbed_by_an_opaque_piece_percent": 46, "daylight_through_a_10_nm_film_percent": 57, "width_of_hyperbolic_range_eV": 1.43, "absorption_of_a_small_sphere_in_water_um2_per_um3": {"400 to 700 nm": 32, "700 to 1350 nm": 4.3}, "mean_interband_ε2_from_800_to_2500_nm": 12}, "structure": {"cell": {"a": 3.783, "c": 7.047}, "sites": [["Ca", "2e", 0, 0, 0.25], ["Pt", "2b", 0.5, 0.5, 0], ["N", "2c", 0, 0.5, 0]], "relaxed_in": "r²SCAN", "starting_structure": "a calculated one from the Alexandria database"}, "ground_state": {"method": "r²SCAN", "program": "dft", "energy_above_hull_meV_per_atom": 0, "magnetic_order": "none"}, "notes_on_the_results": {"notes": ["A reflectance is a flat surface's at normal incidence, and the colour is that of its mirror reflection in daylight. They and ε are means over polarisations. The film is free-standing, and the sunlight is AM1.5G. The sphere is far smaller than the wavelength, and a value for a range is a mean over photon energy.", "The crystal is so anisotropic that the film is calculated from the whole tensor of ε, and not from its mean. The film's value is the daylight that passes through flat grains which are much wider than the wavelength, averaged over all their orientations, for unpolarised light that falls face on. A single crystal 10 nm thick would pass 52 to 63%, depending on its orientation. A film whose grains are far smaller than its thickness would pass 57%, by Bruggeman's effective medium. We haven't tested either model of the grains against a measured film, and grains of a size between them can give a value outside both.", "The free electrons' plasma energy is 4.96 eV (6.0 across c and 1.0 along c). The plasmon is given for light polarised across c, where the crystal conducts best. That polarisation's ε₁ first rises through zero at 2.71 eV, but with an ε₂ of 4.7 that is too damped to count as a plasmon. With such a loss a zero counts only if its width is under a fifth of its energy, and this one's width is 2.04 eV. The lowest zero that is sharp, or has little loss, is the plasmon at 12.77 eV.", "Up to 8 eV, the mean ε₂ of the transitions between bands has local peaks of 10 at 3.9 eV and 4.9 at 6.3 eV. For light polarised across c, the ε₂ of the transitions between bands is already over 1 at 0.3 eV, the lowest energy that is looked at, so no onset is given. A clear window, in which it stays under 1 just above the plasmon, is looked for only where the plasmon lies under 5 eV.", "At 633 nm, by axis, ε is −5.1 + 3.6i across c and 8.9 + 4.7i along c. Depending on the polarisation, it reflects 65% across c and 29% along c, a contrast of 37 points by the unrounded values.", "Between 0.5 and 5 eV, a small sphere of it in water absorbs with its most prominent peak at 4.41 eV, where its cross-section for each volume is 64 μm² per μm³ and ε is −1.8 + 6.0i for the polarisation that absorbs most. The sphere's plasmon needs ε₁ near −3.5 and a small ε₂.", "From 0.63 eV to 2.06 eV the crystal is hyperbolic: ε₁ is negative for one polarisation and positive for another, and in both larger in size than ε₂. The loss matters least at 1.48 eV, where ε is −15 + 4.8i across c and 8.7 + 2.9i along c. Its lower end is set by the positive ε₁, and just beyond it ε is 5.8 + 6.1i along c. Its upper end is set by the negative ε₁, and just beyond it ε is −3.6 + 3.7i across c."]}, "run_times": {"this_property": ["r²SCAN single point with independent-particle optics (6 atoms, 576 k-points, 51 empty bands): 4.1 min on 4 vCPUs (AMD EPYC)."]}}